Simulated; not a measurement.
{"what": "The passage of one Cs atom through monolayer 1H-MoTe₂ with one Te vacancy in the upper face.", "series": ["Metals through monolayer 1H-MoTe₂ with one Te vacancy in the upper face (the metal changes)", "Cs through openings in monolayer 1H-MoTe₂ (the opening changes)", "Cs through sheets with one chalcogen vacancy in the upper face (the sheet changes)"], "method": "Plane-wave PAW DFT in our DFT code, with a smooth cutoff about 450 eV, Gaussian smearing of 0.01 eV, a dipole correction and a search for lower electronic states at each minimum and top. Structures, and every value that names no other method, are from r²SCAN+rVV10 on Γ alone, at its own lattice constant. The values of HSE06+rVV10, rev-vdW-DF2, RPBE are single points at those structures, and not their own minima or saddles. HSE06's rVV10 has our DFT code's own fitted damping. RPBE has no dispersion. Each value under energies includes the change that r²SCAN+rVV10 gave on a Γ-centred 3×3 k-mesh. The periodic cell is neutral, with one guest, and the sheet free-standing, with no substrate, metal film or field. Energies are static, with no zero-point or thermal terms, and with collinear spin and no spin–orbit coupling.", "search": "The learned potential PET-MAD-S 1.6 proposed the structures: it dropped the atom on up to ten spots of each face (or of one, where they're alike) and put it at 16 random places in the sheet, all within 2.6 Å of the defect's middle, and relaxed 9 ways through, of which 2 had their minima relaxed in DFT. The minima and tops given here were then relaxed in r²SCAN+rVV10, with every atom free and the cell fixed, the tops by a climbing elastic band. The atom was also dropped into the widest channel in r²SCAN+rVV10 itself. The path is the lowest over all those hops, which may be joined through copies by symmetry. Hops that looked far lower than the highest weren't climbed. No path was tried on which the atom stays behind in place of one of the sheet's, so a lower route may exist.", "lab_check": "The barriers are unchecked, as we found no measured one for a metal's passage through a known opening. Against related measurements, mostly on supported sheets or bulk crystals, r²SCAN+rVV10 missed two of our marks. Taking a top under the free atom's energy plus 0.3 eV as passable, it gave 4 of 5 reported outcomes (3 of them inferred with DFT's help), but not the only one that was blocked, Au at bilayer silica. For K on graphene it gave a binding 46% (0.46 eV) stronger, and a height just over 7% lower, than those on graphite, against marks of 25% and 7%. It met our marks on 6 bond lengths in graphene's holes (1.2% off on average; 4 are EXAFS fits of N-doped carbon powders) and on adatoms' sites and magnetism (5 of 6 right, but not Co's site).", "known_errors": "The search can miss a lower path or minimum. A second one, with other random starts and twice the effort, moved 5 of 58 random cases' barriers by over 0.1 eV: one down by 0.4 eV (53%), and four up by 8 to 14%. Another learned potential led DFT to a barrier over 0.1 eV lower in 2 of 27 (by 4 to 5%), and to such a deeper minimum in 1 of 28 (by 7% of its binding). Cells about twice as large moved 10 barriers by 0.05 eV on average (1.5% of their mean, but 45% of the smallest), and their binding energies by up to 7%, though the cases that depend most on the k-mesh weren't among them. In 4 cases VASP, on the same structures, differed by up to 0.02 eV in the barrier (at most 8%) and up to 0.13 eV in the binding energy (29% of that one).", "definitions": "A minimum counts if the guest has pulled none of the sheet's atoms from its place and lies within 3.4 Å of the defect's axis, or else only where no other was found. A landing is the lowest such one that an atom dropped from that side relaxed into, which can lie within the sheet, or at which the proposed paths stopped at over 2.3 Å from the middle on that side, if the way from there has the same top. A barrier is the path's top over that landing, so it leaves out the energy to get away again afterwards. The binding energy is the free atom's and the empty sheet's, less that of the deepest minimum that counts, which needn't lie on the path. A height is over the sheet's middle plane, as that lies about the atom. The solid metal is bcc Cs.", "empty_sheet": {"cell": "Mo21Te41", "unstrained_lattice_constant_A": 3.54, "faces_are_alike": false, "widest_straight_channel_radius_to_the_nuclei_A": 1.93, "cell_moment_muB": {"r²SCAN+rVV10": 0.0, "HSE06+rVV10": 0.0, "rev-vdW-DF2": 0.0, "RPBE": 0.0}, "highest_filled_and_lowest_empty_level_from_the_upper_vacuum_eV": {"r²SCAN+rVV10": [-5.1, -4.12], "HSE06+rVV10": [-5.35, -3.97]}, "about": "This is the lowest form that was found from starts near the plain cut. One whose atoms have hopped to other sites could be lower.", "largest_move_as_the_opening_relaxed_A": 0.22}, "free_atom_moment_muB": {"r²SCAN+rVV10": 1.0, "HSE06+rVV10": 1.0, "rev-vdW-DF2": 1.0, "RPBE": 1.0}, "energies": {"barrier_from_above_eV": {"r²SCAN+rVV10": 5.07, "HSE06+rVV10": 5.35, "rev-vdW-DF2": 4.78, "RPBE": 4.3}, "barrier_from_below_eV": {"r²SCAN+rVV10": 4.53, "HSE06+rVV10": 5.19, "rev-vdW-DF2": 4.14, "RPBE": 3.48}, "binding_energy_eV": {"r²SCAN+rVV10": 2.89, "HSE06+rVV10": 3.11, "rev-vdW-DF2": 2.42, "RPBE": 1.9}, "top_over_the_free_atom_eV": {"r²SCAN+rVV10": 2.18, "HSE06+rVV10": 2.24, "rev-vdW-DF2": 2.37, "RPBE": 2.4}, "deepest_minimum_over_the_solid_metal_eV": {"r²SCAN+rVV10": -2.11}, "top_over_the_solid_metal_eV": {"r²SCAN+rVV10": 2.96}, "deepest_minimum_over_an_adatom_on_the_perfect_sheet_eV": {"r²SCAN+rVV10": -1.17, "HSE06+rVV10": -1.32, "rev-vdW-DF2": -1.02, "RPBE": -0.94}, "top_over_an_adatom_on_the_perfect_sheet_eV": {"r²SCAN+rVV10": 3.9, "HSE06+rVV10": 4.02, "rev-vdW-DF2": 3.76, "RPBE": 3.36}}, "rates": {"about": "log₁₀ of the passages a second of an atom at the upper landing, by Arrhenius's law with an assumed, and not calculated, attempt frequency of 10¹³ per second. It leaves out getting away on the far side, and the atom's leaving by easier ways.", "at_100_C": {"r²SCAN+rVV10": -55.5, "HSE06+rVV10": -59.3, "rev-vdW-DF2": -51.6, "RPBE": -45.1, "spread_in_decades": 14.2}, "at_400_C": {"r²SCAN+rVV10": -25.0, "HSE06+rVV10": -27.1, "rev-vdW-DF2": -22.8, "RPBE": -19.2, "spread_in_decades": 7.9}}, "landing_from_above": {"height_A": 3.79, "nearest_neighbours_A": {"Te": [3.9, 3.9, 3.93, 3.93, 3.93, 3.94], "Mo": [4.2, 4.25, 4.25]}, "guest_hirshfeld_moment_muB": 0.01, "guest_bader_charge_e": 0.83, "largest_move_of_a_sheet_atom_A": 0.12, "cell_moment_muB": {"r²SCAN+rVV10": 1.0, "HSE06+rVV10": 1.0, "rev-vdW-DF2": 1.0, "RPBE": 1.0}, "highest_filled_and_lowest_empty_level_from_the_upper_vacuum_eV": {"r²SCAN+rVV10": [-4.06, -3.38], "HSE06+rVV10": [-4.51, -3.3]}}, "landing_from_below": {"nearest_neighbours_A": {"Te": [3.79, 3.93, 3.97, 3.97, 3.98, 3.99, 4.02]}, "guest_hirshfeld_moment_muB": 0.01, "guest_bader_charge_e": 0.84, "sheet_bonds_made": ["Mo–Mo from 3.66 to 2.67 Å", "Mo–Mo from 3.66 to 2.67 Å", "Mo–Te from 4.66 to 2.93 Å", "Mo–Te from 4.59 to 2.95 Å"], "largest_move_of_a_sheet_atom_A": 2.21, "cell_moment_muB": {"r²SCAN+rVV10": 1.0, "HSE06+rVV10": 1.0, "rev-vdW-DF2": 1.0, "RPBE": 1.0}, "highest_filled_and_lowest_empty_level_from_the_upper_vacuum_eV": {"r²SCAN+rVV10": [-4.71, -4.12], "HSE06+rVV10": [-5.06, -4.05]}}, "top_of_the_path": {"height_A": -4.84, "nearest_neighbours_A": {"Te": [3.56, 3.77, 3.82]}, "guest_hirshfeld_moment_muB": 0.05, "guest_bader_charge_e": 0.85, "sheet_bonds_opened": ["Mo–Te from 2.68 to 4.16 Å", "Mo–Te from 2.68 to 6.75 Å", "Mo–Te from 2.68 to 4.42 Å"], "sheet_bonds_made": ["Mo–Mo from 3.66 to 2.62 Å", "Mo–Mo from 3.66 to 2.62 Å", "Mo–Te from 4.66 to 2.89 Å", "Mo–Te from 4.59 to 2.89 Å"], "largest_move_of_a_sheet_atom_A": 2.68, "cell_moment_muB": {"r²SCAN+rVV10": 1.0, "HSE06+rVV10": 1.0, "rev-vdW-DF2": 1.0, "RPBE": 1.0}, "highest_filled_and_lowest_empty_level_from_the_upper_vacuum_eV": {"r²SCAN+rVV10": [-4.74, -4.49], "HSE06+rVV10": [-5.14, -4.45]}, "energy_of_bending_the_sheet_alone_eV": 5.03}, "path": {"about": "From above to below, in r²SCAN+rVV10, without the finer mesh. Energies count from the landing from above, and the images' include the smearing's entropy.", "steps": [{"minimum_eV": 0.0, "height_A": 3.79, "nearest_neighbours_A": {"Te": [3.9, 3.9, 3.93, 3.93, 3.93, 3.94], "Mo": [4.2, 4.25, 4.25]}}, {"hop": "climbed", "top_eV": 4.94, "images_height_A": [3.79, 3.59, 1.88, 0.17, -0.52, -3.35, -3.71, -4.84, -4.82, -3.59], "images_eV": [0.0, 0.6, 2.11, 3.34, 3.67, 4.25, 4.17, 4.96, 1.8, 0.48], "images_cell_moment_muB": [1.0, 1.0, 1.0, 1.0, 1.0, 1.0, 1.0, 1.0, 1.0, 1.0], "its_dips_relaxed": [{"minimum_eV": 3.85, "height_A": -3.86, "nearest_neighbours_A": {"Te": [3.81, 3.84, 3.86]}}]}, {"minimum_eV": 0.48, "height_A": -3.59, "nearest_neighbours_A": {"Te": [3.79, 3.93, 3.97, 3.97, 3.98, 3.99, 4.02]}}], "crosses_this_far_from_the_axis_A": 0.0, "higher_paths_tops_eV": [7.9]}, "structures": {"about": "Cartesian positions in Å, from r²SCAN+rVV10, of the guest and of 24 of the sheet's atoms about its way.", "cell": [[15.928, 3.065, 0.0], [-10.619, 12.261, 0.0], [0.0, 0.0, 18.0]], "empty": ["Mo -1.62 0.94 -0.09", "Te 0.00 0.00 -2.02", "Te -1.71 2.95 1.76", "Te -1.78 3.03 -1.82", "Mo 3.49 -2.02 -0.03", "Mo 1.62 0.93 -0.09", "Te 3.41 0.00 1.76", "Te 3.51 0.03 -1.82", "Mo 0.00 4.03 -0.03", "Te 1.71 2.94 1.76", "Te 1.78 3.02 -1.81", "Mo 5.28 1.02 0.01", "Mo 3.53 4.06 0.02", "Te 5.30 3.05 1.82", "Te 5.32 3.07 -1.76", "Mo -3.49 -2.02 -0.03", "Te -1.70 -2.95 1.76", "Te -1.73 -3.06 -1.82", "Te -3.40 0.01 1.76", "Te -3.51 0.03 -1.81", "Mo 1.75 -5.08 0.02", "Mo -0.01 -1.87 -0.09", "Te 1.69 -2.94 1.76", "Te 1.72 -3.06 -1.81"], "landing_from_above": ["Cs 0.00 0.03 3.66", "Mo -1.74 0.93 -0.11", "Te 0.00 0.03 -1.96", "Te -1.73 2.96 1.74", "Te -1.78 3.06 -1.82", "Mo 3.52 -2.02 -0.02", "Mo 1.74 0.92 -0.11", "Te 3.46 -0.02 1.78", "Te 3.56 0.00 -1.85", "Mo 0.00 4.07 -0.02", "Te 1.73 2.95 1.74", "Te 1.78 3.05 -1.81", "Mo 5.29 1.01 0.01", "Mo 3.54 4.07 0.01", "Te 5.30 3.05 1.81", "Te 5.32 3.07 -1.77", "Mo -3.52 -2.02 -0.02", "Te -1.72 -2.96 1.77", "Te -1.74 -3.05 -1.81", "Te -3.45 -0.01 1.78", "Te -3.56 0.01 -1.85", "Mo 1.75 -5.08 0.02", "Mo 0.00 -1.88 -0.08", "Te 1.71 -2.95 1.76", "Te 1.74 -3.05 -1.81"], "landing_from_below": ["Cs -0.03 0.01 -3.62", "Mo -3.00 1.72 0.00", "Te -0.44 0.26 0.14", "Te -1.62 3.22 1.79", "Te -1.61 3.18 -1.82", "Mo 3.41 -1.98 -0.03", "Mo 1.97 1.25 -0.03", "Te 3.49 0.02 1.81", "Te 3.49 0.01 -1.88", "Mo 0.19 4.20 -0.03", "Te 1.82 3.16 1.86", "Te 1.82 3.16 -1.92", "Mo 5.30 0.91 -0.04", "Mo 3.52 4.13 -0.04", "Te 5.31 3.03 1.70", "Te 5.31 3.03 -1.77", "Mo -3.56 -2.25 -0.03", "Te -1.79 -3.13 1.85", "Te -1.80 -3.12 -1.91", "Te -3.60 -0.21 1.80", "Te -3.57 -0.20 -1.83", "Mo 1.92 -5.11 -0.04", "Mo -0.05 -2.33 -0.02", "Te 1.76 -3.09 1.82", "Te 1.76 -3.09 -1.88"], "top_of_the_path": ["Cs 1.62 0.89 -4.80", "Mo -1.78 0.46 -0.06", "Te -1.60 -0.48 -4.11", "Te -1.65 2.73 1.72", "Te -1.65 2.80 -1.70", "Mo 3.62 -2.10 0.04", "Mo 3.17 1.85 0.06", "Te 3.63 -0.09 1.88", "Te 3.63 -0.09 -1.76", "Mo 0.02 4.10 0.05", "Te 1.78 3.21 1.91", "Te 1.78 3.24 -1.79", "Mo 5.55 0.76 0.05", "Mo 3.46 4.46 0.06", "Te 5.22 3.00 1.75", "Te 5.21 3.01 -1.64", "Mo -3.58 -2.07 -0.02", "Te -1.85 -2.99 1.87", "Te -1.84 -3.08 -1.85", "Te -3.52 -0.09 1.85", "Te -3.54 -0.10 -1.93", "Mo 1.74 -4.98 0.04", "Mo -0.51 -1.74 -0.02", "Te 1.54 -2.76 1.71", "Te 1.56 -2.79 -1.67"]}, "run_times": ["relaxation with r²SCAN+rVV10 in our DFT code (3 atoms): 9 s on 8 vCPUs (AMD EPYC).", "starting structures, relaxed by the learned potential PET-MAD-S 1.6 (62 atoms): 33 s on 4 vCPUs (AMD EPYC).", "r²SCAN+rVV10 relaxations in our DFT code, with searches for lower electronic states, 22 runs (62 to 63 atoms): 121 to 749 s each on 16 vCPUs (AMD EPYC, Intel Xeon, Intel Xeon 6975P-C).", "a search for resting places and paths, by the learned potential PET-MAD-S 1.6 (63 atoms): 1,102 s on 8 vCPUs (AMD EPYC).", "r²SCAN+rVV10 climbing elastic band in our DFT code, with a search for lower electronic states at its top, 3 runs (63 atoms): 2,592 to 8,366 s each on 16 vCPUs (AMD EPYC, Intel Xeon 6975P-C).", "single points in our DFT code, with searches for lower electronic states, by r²SCAN+rVV10, rev-vdW-DF2, RPBE, 5 runs (1 to 63 atoms): 65 to 4,014 s each on 16 vCPUs (AMD EPYC, AMD EPYC 9755, Intel Xeon).", "HSE06+rVV10 single point in our DFT code, started from r²SCAN+rVV10's, with searches for lower electronic states, 3 runs (63 atoms): 54 to 152 s each on one H100.", "single points in our DFT code, with searches for lower electronic states, by r²SCAN+rVV10 (62 atoms): 830 s on 16 vCPUs (Intel Xeon 6975P-C).", "HSE06+rVV10 single point in our DFT code, started from r²SCAN+rVV10's, with searches for lower electronic states, 2 runs (1 to 62 atoms): 26 to 49 s each on one H200.", "r²SCAN+rVV10 relaxation of the solid metal in our DFT code (1 atoms): 25 s on 8 vCPUs (Intel Xeon)."]}